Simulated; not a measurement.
{"formula": "Rb3K3Bi2", "space_group": "P3m1", "property": "band gap", "method": {"name": "HSE06, without phonons or spin–orbit coupling, but for the values that name the coupling", "program": "dft", "known_error": "In our tests on 27 semiconductors to which it gave under 1 eV, HSE06 missed the measured gap by 0.2 eV on average."}, "notes": ["The change that spin–orbit coupling makes to the gap is from HSE06 made self-consistent with it.", "In our tests on 16 gaps under 4 eV, HSE06 with the coupling was 0.2 eV narrower than measured on average, and it can be 1 eV narrower in an ionic crystal."], "caution": "Some of these results are doubtful; see the notes after them.", "structure": {"cell": {"a": 6.342, "c": 10.921}, "sites": [["Rb", "1a", 0, 0, 0], ["Rb", "1a", 0, 0, 0.4849], ["Rb", "1b", "1/3", "2/3", 0.6586], ["K", "1b", "1/3", "2/3", 0.3241], ["K", "1c", "2/3", "1/3", 0.1628], ["K", "1c", "2/3", "1/3", 0.8252], ["Bi", "1b", "1/3", "2/3", -0.0025], ["Bi", "1c", "2/3", "1/3", 0.4911]], "relaxed_in": "r²SCAN+rVV10", "starting_structure": "a calculated one from the Open Quantum Materials Database"}, "values": {"band_gap_eV": 0.34, "gap_type": "indirect", "valence_top_at": "H", "conduction_bottom_at": "Γ", "least_direct_gap_eV": 0.4, "least_direct_gap_at": "Γ", "band_gap_with_spin_orbit_eV": 0.0}, "ground_state": {"method": "r²SCAN+rVV10", "program": "dft", "energy_above_hull_meV_per_atom": 35, "band_gap_eV": 0.23, "band_gap_with_spin_orbit_eV": 0.0, "magnetic_order": "none"}, "notes_on_the_results": {"notes": ["With the coupling, any gap is under 0.05 eV.", "The remaining notes are on the crystal's structure and ground state.", "Spin–orbit coupling takes the ground state's density of states at the Fermi level from 0.00 to 1.03 per eV per atom."]}, "run_times": {"this_property": ["HSE06 single point with band energies, 9 runs (8 atoms): from 22 s (18 k-points, bands at 4 k-points) to 91 s (75 k-points, bands at 4 k-points) on 16 vCPUs, summing to 6.8 min.", "HSE06+SOC single point with band energies (8 atoms, 36 k-points, bands at 1 k-point): 70 s on 32 vCPUs (AMD EPYC).", "Together these used 2.4 vCPU-hours."]}}